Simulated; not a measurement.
{"formula": "NH4Li2Be2F7", "space_group": "Pnma", "property": "orbital make-up of the electronic states", "method": {"name": "r²SCAN, with Löwdin's projections of the states", "program": "our DFT code", "known_error": "In our tests on 61 crystals, our DFT code and VASP agreed within 0.05 eV on a centre and 1 point on a share nine times in ten, but another choice of orbitals often changes a share by 10 to 60% of itself, and typically moves a centre by 0.1 eV, or by 0.3 for an early metal's d and 0.7 for a metal's p."}, "notes": ["Our DFT code projects the states on free atoms' orbitals, made orthogonal by Löwdin's method, and our own script averages over energy, so counts and shares are approximate.", "A shell's centre is the mean energy of the middle 80% of its filled states, over all its element's atoms, and its marks are the means around their 10% and 90% points. Its count includes its share of the bonds, so a formally empty shell has one too.", "What a shell has below the lowest energy that is counted, as in the 2s bands of N, O and F, is left out, so its count can be short.", "Energies are from the valence-band top, and states are counted down to −12 eV. A shell may have gaps between its marks, so its centre is a mean and needn't be a level. Weight in a distant band can pull a mark far out, and the centre too.", "The shares of the highest filled and the lowest empty state are means over any states that are degenerate with them. Those within 0.3 eV can differ, since a flatter band nearby can outweigh that state.", "The remaining notes are on the crystal's structure and ground state.", "The gap in r²SCAN is typically 20 to 30% too narrow, by our tests."], "caution": "Some of these results are doubtful; see the notes after them.", "values": {"filled_shells": {"N 2p": {"electrons_per_atom": 4.2, "centre_eV": -5.27, "lower_mark_eV": -5.4, "upper_mark_eV": -4.4}, "H 1s": {"electrons_per_atom": 0.4, "centre_eV": -5.28, "lower_mark_eV": -5.4, "upper_mark_eV": -5.1}, "F 2p": {"electrons_per_atom": 5.7, "centre_eV": -1.3, "lower_mark_eV": -3.0, "upper_mark_eV": -0.2}}, "shares_within_0.3_eV_of_the_valence_band_top_percent": {"F 2p": 99, "the rest": 1}, "shares_within_0.3_eV_of_the_conduction_band_bottom_percent": {"H 1s": 15, "F 2p": 1, "the rest": 83}, "shares_of_the_highest_filled_state_percent": {"F 2p": 99, "N 2p": 1}, "shares_of_the_lowest_empty_state_percent": {"H 1s": 15, "the rest": 85}}, "structure": {"cell": {"a": 10.065, "b": 11.958, "c": 4.85}, "sites": [["Li", "8d", 0.1561, -0.0004, 0.1857], ["Be", "8d", 0.093, 0.1328, 0.6829], ["N", "4c", 0.3521, 0.25, 0.2377], ["H", "4c", 0.2506, 0.25, 0.2533], ["H", "4c", 0.3939, 0.25, 0.4303], ["H", "8d", 0.1165, 0.6814, 0.6302], ["F", "4c", 0.1487, 0.25, 0.7839], ["F", "8d", 0.0544, 0.6247, 0.2395], ["F", "8d", 0.1092, 0.1263, 0.3692], ["F", "8d", 0.1754, 0.0382, 0.8194]], "relaxed_in": "r²SCAN", "starting_structure": "a measured one from the Crystallography Open Database"}, "ground_state": {"method": "r²SCAN", "program": "our DFT code", "energy_above_hull_meV_per_atom": 0, "magnetic_order": "none"}, "notes_on_the_results": {"notes": ["The rest of the states lies in shells that aren't named, such as most elements' outer s, or in no orbital, as between the atoms. At the conduction-band bottom it is so large that the named shells are a poor description. Most metals' empty p shells aren't projected on, so their neighbours' counts and shares take in part of that weight."]}, "run_times": {"this_property": ["Our DFT code, r²SCAN single point with density of states (64 atoms, 45 k-points, 360-point k-mesh for the density of states): 51 s on 16 vCPUs (AMD EPYC)."]}}